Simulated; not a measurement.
{"formula": "KLi6RhO6", "space_group": "R-3m", "property": "electric field gradients and quadrupole couplings", "method": {"name": "r²SCAN", "program": "dft", "known_error": "In our tests on 74 crystals, none a known magnet or with a U, 83 quadrupole couplings lay typically 10% from the measured ones, but small ones can be far off, and in four salts with nearly degenerate d orbitals Fe's Mössbauer splittings were mostly 1.6 to 3 times too large."}, "notes": ["The gradients are for atoms at rest. Vzz is the tensor's principal value of largest size. A coupling is the size of eQVzz/h, for the isotope's tabulated quadrupole moment Q (Stone, IAEA, INDC(NDS)-0833, 2021).", "The gradients are those of the magnetic state, whose order, uneven filling of the orbitals or slight distortion can give a site a gradient or an asymmetry that the structure's symmetry forbids. Where it makes a site's atoms differ, the largest is given. An NQR line leaves out the hyperfine field of that order, which would split it.", "The remaining notes are on the crystal's structure and ground state.", "Without a U, r²SCAN can turn an insulating oxide or halide with moments into a metal.", "r²SCAN can give a metal moments that are too large, or that the real one lacks, and can choose the wrong order."], "caution": "Some of these results are doubtful; see the notes after them.", "structure": {"cell": {"a": 8.127, "c": 7.09}, "sites": [["K", "3a", 0, 0, 0], ["Li", "18g", 0.3376, 0, 0.5], ["Rh", "3b", 0, 0, 0.5], ["O", "18h", 0.1173, 0.8827, 0.657]], "relaxed_in": "r²SCAN", "starting_structure": "a guess, made by putting other elements into another crystal's structure, and relaxing or resizing it with learned potentials"}, "values": {"sites": {"K": {"Vzz_1e21_V_per_m2": -2.42, "asymmetry": 0.0, "isotope": "39K", "quadrupole_coupling_size_MHz": 3.53, "highest_NQR_line_MHz": 1.77}, "Li": {"Vzz_1e21_V_per_m2": 0.2, "asymmetry": 0.32, "Vzz_axis": "at 62° to its shortest bond (to O)", "isotope": "7Li", "quadrupole_coupling_size_MHz": 0.193, "highest_NQR_line_MHz": 0.098}, "Rh": {"Vzz_1e21_V_per_m2": 12.1, "asymmetry": 0.0}, "O": {"Vzz_1e21_V_per_m2": 8.5, "asymmetry": 0.3, "isotope": "17O", "quadrupole_coupling_size_MHz": 5.26, "highest_NQR_line_MHz": 1.55}}}, "ground_state": {"method": "r²SCAN", "program": "dft", "energy_above_hull_meV_per_atom": 0, "magnetic_order": "ferromagnetic"}, "notes_on_the_results": {"notes": ["At K, Rh and O, a coarser mesh of k-points may change the gradient by up to a quarter, or by 0.04 × 10²¹ V/m² where it is small.", "The remaining notes are on the crystal's structure and ground state.", "The Rh ions lie on a symmetry axis and, by a rough count from the net moment, may have their d level partly filled. Uniform strains that split it led to no clearly lower state, but no run started from a Jahn–Teller distortion that alternates from ion to ion. So r²SCAN could have missed a gap that needs such a distortion, or an order of the orbitals or charges.", "The ground state's Fermi level lies about 0.3 eV above a gap of about 0.3 eV, with 1 electron between them for every 14 atoms, and about 0.4 eV below a gap of about 1.9 eV, with 2 holes between them for every 14 atoms.", "The ground state leaves out spin–orbit coupling, which is strong on Rh, and can change or remove the moments, and with them the order and any gap."]}, "run_times": {"this_property": ["r²SCAN single point with electric field gradients, 2 runs (14 atoms, spin-polarised): 25 s (800 k-points) and 46 s (1,408 k-points) on 16 vCPUs (Intel Xeon)."]}}